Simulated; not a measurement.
{"reaction": "[Y(OH)3]2 → 2 Y(OH)3", "what": "Splitting the dimer of trihydroxoyttrium, in the gas", "ligands": {"OH": "hydroxo"}, "about": "Each species is calculated as one uncharged molecule in vacuum, in its lowest form found, whatever its form in a real solid, liquid or vapour. Molecules are chosen to fill series, and some have never been made.", "series": ["Splitting the dimer of M(OH)3, in the gas", "Splitting the dimer of YZ3, in the gas"], "method": {"program": "The DFT code, in Gaussian basis sets, with all electrons and scalar relativity (X2C).", "structures": "Shapes, conformers and spins were searched with the learned potential OrbMol-v2. The lowest few of each spin were then relaxed in PBE0-D3(BJ), which also gave the harmonic vibrations. That used x2c-TZVPPall on C and H, and the energies' basis on other atoms.", "energies": "Single points on those structures, each with a search for lower electronic states, in x2c-TZVPPall (quadruple zeta from K on) with added diffuse functions, and with no counterpoise correction. Open shells are unrestricted, and so is a singlet where that lowers it. Each species has the spin that is lowest in ωB97M-V, which is the main method. ωB97M(2) is a double hybrid.", "CCSD(T)": "On restricted Hartree–Fock orbitals, in x2c-TZVPPall, plus MP2's change on going to x2c-QZVPPall with added diffuse functions. Hf to Hg instead have cc-pwCVTZ-PP and cc-pwCVQZ-PP, with core potentials. The valence is correlated, with any shells just under it, and the rest is frozen. It isn't extrapolated to a complete basis.", "thermal_terms": "An ideal gas at 1 bar, of rigid rotors with PBE0-D3(BJ)'s unscaled harmonic vibrations. The entropy of modes under about 100 cm⁻¹ is damped by Grimme's formula. Only one conformer counts, so entropies and free energies of floppy molecules are rough. All the methods share these terms, and the spin–orbit shift.", "charges_and_bond_orders": "Intrinsic charges and spin populations come from the DFT code's own form of intrinsic atomic orbitals, and bond orders are Wiberg–Mayer indices in similar orbitals.", "spin_orbit_coupling": "Its shift is that of self-consistent two-component PBE0, in a triple-zeta basis with spin–orbit core potentials on heavy atoms. A light degenerate radical has its first-order lowering instead, and a free F, Cl or Br atom has its hydride's shift plus that lowering (an atom's from the DFT code's built-in PBE atom)."}, "check_against_measurements": "This reaction counts as unchecked, as the check had too few cases like it. On 20 measured enthalpies of splitting dimers (halides of Li, Na, K, Al, Ga, In, Sn and Fe, and Al2Me6), ωB97M-V is off by a mean of 5 kJ/mol (3.1%), and passes the marks that were set beforehand.", "check_of_the_search": "Of 139 random reactions that were searched again, with 2.5 times the effort and other random starts, 0 of 263 species and 2 of 32 saddles came out over 4 kJ/mol lower. The largest fall in a barrier was 41 kJ/mol (13%). The reaction enthalpies moved by a mean of 0.1 kJ/mol (0.04%). That leaves out 1 whose repeat hadn't ended.", "products_less_reactants": {"enthalpy_at_298_K_kJ_per_mol": {"ωB97M-V": 263.2, "PBE0-D3(BJ)": 258.0, "r²SCAN-D4": 262.0, "ωB97M(2)": 267.8, "CCSD(T)": 274.7}, "agreement": "The 5 values agree on its sign. They span 17 kJ/mol, or 6% of ωB97M-V's.", "its_parts_kJ_per_mol": {"ωB97M-V electronic energy": 268.9, "spin–orbit shift": 0.0, "PBE0-D3(BJ) zero-point energy": -5.5, "heating to 298 K": -0.2}, "PBE0-D3(BJ)_entropy_at_298_K_J_per_mol_K": 164, "ωB97M-V_Gibbs_energy_at_1_bar_kJ_per_mol": {"298 K": 214, "500 K": 179, "700 K": 144}, "D3(BJ)_dispersion's_part_of_PBE0's_value_kJ_per_mol": 10.3}, "ceilings_on_the_rate": {"method": "A rough ceiling, as no path was searched: the equilibrium constant, times the rate at which the two products would rejoin if every collision of hard spheres 5 Å across did so, and at most kT/h. A barrier to rejoining, a change of spin or the need to line up makes the real rate lower, perhaps by powers of ten. It's the forward rate alone, in the high-pressure limit, so a small molecule at a reactor's pressure can be far slower, and a surface far faster. The rates aren't checked against measurements, and an error of 10 kJ/mol changes one 8-fold at 300 °C. The methods share their entropies, whose error can be tenfold too, and isn't in the spread.", "200 °C": {"log10_of_the_rate_per_s": {"ωB97M-V": -10.9, "PBE0-D3(BJ)": -10.3, "r²SCAN-D4": -10.8, "ωB97M(2)": -11.4, "CCSD(T)": -12.2}, "spread_across_methods_in_powers_of_ten": 1.8, "in_ωB97M-V": {"set_by": "the products' parting", "ΔH_kJ_per_mol": 261, "log10_of_the_prefactor_of_exp(−ΔH/RT)_per_s": 17.9}}, "300 °C": {"log10_of_the_rate_per_s": {"ωB97M-V": -5.8, "PBE0-D3(BJ)": -5.3, "r²SCAN-D4": -5.7, "ωB97M(2)": -6.2, "CCSD(T)": -6.9}, "spread_across_methods_in_powers_of_ten": 1.5, "in_ωB97M-V": {"set_by": "the products' parting", "ΔH_kJ_per_mol": 259, "log10_of_the_prefactor_of_exp(−ΔH/RT)_per_s": 17.8}}, "400 °C": {"log10_of_the_rate_per_s": {"ωB97M-V": -2.2, "PBE0-D3(BJ)": -1.8, "r²SCAN-D4": -2.2, "ωB97M(2)": -2.6, "CCSD(T)": -3.1}, "spread_across_methods_in_powers_of_ten": 1.3, "in_ωB97M-V": {"set_by": "the products' parting", "ΔH_kJ_per_mol": 258, "log10_of_the_prefactor_of_exp(−ΔH/RT)_per_s": 17.7}}}, "species": [{"species": "[Y(OH)3]2", "name": "trihydroxoyttrium dimer", "formula": "H6O6Y2", "spin": "singlet", "starts_relaxed": {"by the learned potential": 88, "by DFT, until clearly higher": 2}, "in_PBE0-D3(BJ)": {"bonds_to_the_centre": [{"ligand": "OH", "count": 4, "distances_Å": {"Y–O": 2.02}, "bond_order": 0.93, "relaxed_force_constant_N_per_m": 296, "ligand's_intrinsic_charge_e": -0.48}, {"ligand": "OH", "count": 2, "binds": "bridging", "distances_Å": {"Y–O": [2.242, 2.242]}, "sum_of_those_bonds'_orders": 0.96, "ligand's_intrinsic_charge_e": -0.47}], "angles_degrees": {"O–Y–O": [76, 114, 115, 117]}, "distance_between_the_centres_Å": 3.543, "bond_order_between_the_centres": 0.0, "centre's_charge_e": {"intrinsic": 1.43, "Bader": 2.28}, "dipole_moment_D": 0.01, "highest_filled_level_eV": -7.98, "orbital_gap_eV": 7.04, "zero_point_energy_kJ_per_mol": 199.7, "entropy_at_298_K_J_per_mol_K": 520, "strongest_harmonic_infrared_bands_[cm⁻¹,km/mol]": [[292, 407], [361, 384], [433, 360], [610, 503], [4018, 452]], "atoms_Å": "Y 0.000 0.000 0.000; O 0.855 -1.228 -1.356; H 1.367 -1.758 -1.956; O -1.627 -0.953 1.213; H -1.535 -1.609 1.901; O 1.227 1.207 1.057; H 1.903 1.721 1.485; Y -3.509 0.024 0.488; O -4.718 -1.191 -0.579; H -5.382 -1.713 -1.016; O -1.882 0.984 -0.719; H -1.972 1.648 -1.399; O -4.385 1.246 1.838; H -4.911 1.769 2.432"}}, {"species": "Y(OH)3", "name": "trihydroxoyttrium", "formula": "H3O3Y", "spin": "singlet", "starts_relaxed": {"by the learned potential": 32, "by DFT, until clearly higher": 3}, "in_PBE0-D3(BJ)": {"bonds_to_the_centre": [{"ligand": "OH", "count": 3, "distances_Å": {"Y–O": 2.023}, "bond_order": 0.91, "relaxed_force_constant_N_per_m": 301, "ligand's_intrinsic_charge_e": -0.49}], "angles_degrees": {"O–Y–O": [120]}, "centre's_charge_e": {"intrinsic": 1.48, "Bader": 2.29}, "dipole_moment_D": 0.03, "highest_filled_level_eV": -8.0, "orbital_gap_eV": 6.66, "zero_point_energy_kJ_per_mol": 97.1, "entropy_at_298_K_J_per_mol_K": 342, "strongest_harmonic_infrared_bands_[cm⁻¹,km/mol]": [[142, 8], [283, 455], [423, 433], [611, 543], [4015, 327]], "atoms_Å": "Y 0.000 0.000 0.000; O -0.653 0.623 -1.811; H -0.959 0.919 -2.661; O 1.735 0.718 0.752; H 2.549 1.059 1.108; O -1.090 -1.329 1.067; H -1.600 -1.952 1.573"}}], "notes_on_the_results": {"remarks": ["The dimer is bridged by 2 OH."]}, "run_times": ["search over shapes, conformers and spins, with the learned potential OrbMol-v2, 2 runs (7 to 14 atoms): 26 to 233 s each on 4 vCPUs (AMD EPYC).", "PBE0-D3(BJ) relaxations and vibrations, in the DFT code (14 atoms): 481 s on 8 vCPUs (AMD EPYC).", "single points in four functionals, with PBE0's charges and bond orders, in the DFT code (14 atoms): 146 s on 8 vCPUs (AMD EPYC).", "PBE0-D3(BJ) relaxations and vibrations, in the DFT code (7 atoms): 256 s on 4 vCPUs (AMD EPYC).", "single points in four functionals, with PBE0's charges and bond orders, in the DFT code (7 atoms): 80 s on 4 vCPUs (AMD EPYC).", "PBE0 single points without and with spin–orbit coupling, in the DFT code (14 atoms): 19 s on 8 vCPUs (AMD EPYC).", "CCSD(T) in a triple-zeta basis, and MP2 in a quadruple-zeta one, in the DFT code (14 atoms): 579 s on 16 vCPUs (AMD EPYC).", "PBE0 single points without and with spin–orbit coupling, in the DFT code (7 atoms): 7 s on 4 vCPUs (AMD EPYC).", "CCSD(T) in a triple-zeta basis, and MP2 in a quadruple-zeta one, in the DFT code (7 atoms): 33 s on 8 vCPUs (AMD EPYC)."]}